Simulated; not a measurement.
{"material": "amorphous SiO₂/largely crystalline HfO₂ with an oxide layer of 75% Ca and 25% Nb", "family": "dipole layers between amorphous silica and largely crystalline hafnia", "design": {"dopant": "Nb", "codopant": "Ca", "share": 75}, "added_cations_1e14_per_cm2": {"Ca": 5.44, "Nb": 1.81}, "method": "Learned potentials made this structure. NEP89 quenched the two films, and PET-MAD relaxed them, and then, with every mass set to 25 u, melted the middle of the stack at 5000 K, held it at 3200 K for 4.5 ps, cooled it to 1400 K in 9 ps and then to 100 K, and relaxed it. r²SCAN at 500 eV (PAW, Γ point, dipole correction) then relaxed it for up to 12 steps, towards 0.12 eV/Å. Atoms tagged 0 stayed where the potentials put them, and those tagged 2 moved as one body. The undoped stacks' and crystalline oxides' values were calculated beforehand in the DFT code, with the same PAW files. A threshold shift is the vacuum step of a blank, which is the same stack with a layer of HfO₂, less this stack's.", "check_against_measurements": "This method missed its check: for six elements, differences between mean shifts were 0.32 V off, where 0.25 was allowed and predicting no change gives 0.44. That supports a large change's direction, and not its size. The other quantities are unchecked. No measured shift was compared for Ca. No measured shift was compared for Nb.", "limits": "There is no silicon channel, gate metal or fixed charge, and the layer was put at the interface by hand. The potentials have no explicit long-range electrostatics. PET-MAD's energies favour large dipoles more than r²SCAN's do, so it probably exaggerates differences between layers. The slab's free faces can set its gap. The melt's height is fixed by an assumed volume for each oxide, which the added thickness mostly repeats.", "note": "This is one small glass. Its step scatters from glass to glass by 0.6 to 1.2 V, depending on the layer, so only the mean of many is a prediction. A state's shares are as the DFT code divides it among the atoms, and another division would give other shares.", "zero_of_the_shifts": "The blank only adds HfO₂ to HfO₂, which should shift nothing, yet its vacuum step lies 0.26 ± 0.05 V from that of the stack with no layer, for an unknown cause. So the zero of these shifts is unsure by about that much, and those from the blank were mostly more negative than the measured ones.", "threshold_shift_of_all_cells_V": {"mean": -0.777, "standard_error": 0.077, "cells": 128, "mean_from_the_stack_with_no_layer": -0.513}, "r2SCAN": {"vacuum_step_hafnia_less_silica_eV": -0.198, "slab_gap_eV": 3.412, "highest_filled_state_shares": {"Si": 0.03, "O": 0.94, "Hf": 0.01, "Nb": 0.0, "Ca": 0.01}, "lowest_empty_state_shares": {"Si": 0.01, "O": 0.35, "Hf": 0.01, "Nb": 0.62, "Ca": 0.0}, "threshold_shift_V": -1.043, "largest_force_left_eV_per_angstrom": 0.371, "dopants": {"Ca": {"effective_coordination_number": 4.77, "oxygen_bond_angstrom": 2.336, "share_of_its_oxygens_on_Si": 0.5, "share_of_its_oxygens_on_Hf": 0.46}, "Nb": {"effective_coordination_number": 4.02, "oxygen_bond_angstrom": 1.891, "share_of_its_oxygens_on_Si": 0.33, "share_of_its_oxygens_on_Hf": 0.44}}, "Si_O_Si_bridges": 42, "oxygens_on_one_Si": 12, "O_O_bonds": 0}, "structure_from_the_learned_potentials": {"cell_angstrom": [10.5, 10.5, 29.0], "elements": "Si Si O O O O Si Si O Si Si Si O O Si O O O O O Si Si Si O Si Si O O Si Si O Si O O O O O Si Si O O O O O O O O O O O Si O Si O O O Si O O O Si O O O O O O O O Si Si O O O O O Hf Hf Hf O O O Hf O O O O O Hf O Hf O Hf O O O O Hf O O Hf O Hf Hf Hf O O Hf Hf O Hf O O O O O Hf O O O O O Hf Hf Hf O Hf O Hf O O O O O O Hf O O O O O Hf O Hf O Nb O Nb O Ca Ca O Ca Ca Ca O O O Ca O O O O", "tags": "1110111010001000001010101001111100010000111001100100101001011110011001011121111112121222212121211222122211121122221211122121211222111122222211211111111111111111111", "positions_angstrom": [[2.125, 1.73, 11.483], [8.39, 0.782, 9.274], [4.069, 4.539, 10.945], [2.651, 1.291, 7.266], [2.894, 5.263, 13.264], [6.875, 1.034, 12.605], [3.286, 8.249, 12.392], [8.625, 1.405, 6.156], [7.313, 9.527, 16.392], [2.862, 2.906, 7.196], [1.826, 6.92, 8.549], [10.411, 3.842, 6.107], [4.268, 8.496, 13.636], [6.499, 3.457, 7.43], [7.624, 4.631, 7.474], [4.256, 3.054, 6.275], [7.015, 5.874, 6.65], [8.949, 10.359, 5.734], [9.52, 6.456, 14.836], [7.37, 8.236, 5.608], [7.725, 2.202, 11.769], [3.783, 0.12, 7.304], [2.756, 4.308, 10.017], [3.461, 9.398, 6.272], [8.667, 5.167, 15.356], [7.291, 8.768, 8.814], [8.755, 1.414, 7.8], [7.841, 4.565, 14.089], [6.979, 4.792, 12.751], [8.274, 6.157, 10.13], [9.644, 1.703, 14.466], [0.78, 3.998, 15.652], [2.096, 7.242, 5.403], [6.136, 8.044, 7.924], [7.091, 1.838, 5.67], [0.487, 3.91, 13.99], [9.135, 4.276, 7.02], [0.604, 6.722, 5.89], [6.324, 7.329, 6.461], [3.176, 3.6, 8.655], [1.029, 1.635, 12.639], [9.455, 10.418, 10.063], [9.175, 2.782, 12.196], [7.843, 4.937, 9.038], [9.776, 2.42, 5.525], [7.413, 7.699, 10.077], [1.736, 8.398, 9.435], [1.421, 3.504, 6.69], [3.222, 7.095, 7.726], [9.767, 6.634, 10.247], [3.409, 7.758, 6.248], [8.639, 8.682, 7.855], [4.065, 5.492, 12.276], [4.869, 7.239, 5.739], [3.66, 9.359, 11.234], [10.0, 7.893, 5.626], [8.78, 8.806, 6.207], [1.898, 0.475, 10.423], [7.026, 10.352, 9.062], [7.692, 5.742, 11.636], [10.334, 2.502, 13.339], [5.566, 5.542, 13.007], [2.011, 5.715, 9.64], [5.224, 0.85, 7.079], [3.758, 9.966, 8.765], [4.997, 2.949, 14.5], [1.582, 2.737, 16.192], [0.204, 5.249, 5.27], [0.657, 6.54, 7.508], [2.75, 9.664, 9.944], [5.748, 2.313, 6.558], [7.775, 1.986, 10.189], [6.499, 4.298, 18.345], [6.11, 2.411, 20.072], [7.838, 2.489, 23.725], [0.735, 0.837, 17.985], [7.311, 6.143, 18.395], [4.768, 4.114, 19.502], [4.594, 7.667, 19.478], [3.639, 1.618, 12.169], [3.481, 0.853, 17.598], [2.588, 5.994, 23.718], [10.092, 7.764, 19.546], [10.279, 2.492, 23.668], [7.143, 7.959, 14.348], [7.84, 5.988, 23.72], [2.581, 9.493, 23.722], [10.233, 7.744, 21.711], [8.984, 7.741, 23.297], [3.466, 7.646, 17.573], [6.397, 9.489, 22.197], [1.319, 4.266, 18.311], [8.985, 0.738, 23.299], [0.943, 6.124, 20.069], [7.51, 4.236, 21.908], [6.058, 7.784, 18.081], [9.68, 4.168, 16.17], [3.731, 0.74, 23.298], [4.983, 0.739, 21.713], [7.513, 0.736, 21.911], [2.132, 2.356, 18.15], [4.984, 7.738, 21.71], [3.731, 7.742, 23.294], [3.734, 4.241, 23.299], [10.091, 0.677, 19.605], [6.082, 9.514, 20.076], [4.117, 3.413, 17.552], [1.148, 5.994, 22.191], [7.356, 9.496, 18.481], [6.065, 6.089, 20.068], [6.398, 5.988, 22.196], [7.512, 7.74, 21.909], [4.983, 4.239, 21.714], [10.235, 0.74, 21.712], [8.846, 9.393, 19.871], [10.28, 5.993, 23.664], [2.087, 6.166, 17.856], [6.901, 2.347, 16.461], [3.539, 2.437, 19.793], [2.261, 7.744, 21.903], [2.263, 0.743, 21.906], [3.583, 9.422, 19.655], [6.397, 2.486, 22.198], [7.31, 2.397, 18.421], [1.145, 9.493, 22.192], [8.513, 0.706, 18.256], [4.584, 0.646, 19.635], [10.276, 9.493, 23.667], [1.148, 2.492, 22.194], [2.586, 2.493, 23.723], [6.597, 3.364, 12.101], [8.616, 7.862, 17.857], [8.979, 5.86, 19.448], [5.916, 0.724, 18.099], [5.022, 9.489, 23.665], [8.985, 4.237, 23.295], [5.028, 2.489, 23.671], [5.03, 5.993, 23.671], [7.833, 9.489, 23.73], [2.262, 4.242, 21.908], [3.608, 5.787, 19.314], [10.362, 4.3, 19.675], [10.234, 4.238, 21.709], [4.962, 1.951, 16.441], [1.869, 3.172, 10.779], [5.133, 1.568, 13.368], [1.549, 5.428, 15.968], [8.462, 8.034, 15.688], [4.058, 6.993, 11.608], [9.018, 0.644, 16.058], [10.429, 8.669, 10.935], [7.635, 5.896, 16.379], [5.253, 8.698, 15.618], [2.086, 9.49, 17.969], [1.111, 6.326, 13.826], [0.822, 9.493, 20.012], [4.909, 0.458, 14.845], [9.004, 2.898, 19.31], [6.203, 7.813, 12.339], [0.771, 7.618, 17.923], [1.697, 8.113, 12.532], [9.796, 9.124, 15.279], [0.891, 2.408, 20.065]]}, "structure_after_r2SCAN": {"cell_angstrom": [10.5, 10.5, 29.0], "elements": "Si Si O O O O Si Si O Si Si Si O O Si O O O O O Si Si Si O Si Si O O Si Si O Si O O O O O Si Si O O O O O O O O O O O Si O Si O O O Si O O O Si O O O O O O O O Si Si O O O O O Hf Hf Hf O O O Hf O O O O O Hf O Hf O Hf O O O O Hf O O Hf O Hf Hf Hf O O Hf Hf O Hf O O O O O Hf O O O O O Hf Hf Hf O Hf O Hf O O O O O O Hf O O O O O Hf O Hf O Nb O Nb O Ca Ca O Ca Ca Ca O O O Ca O O O O", "tags": "1110111010001000001010101001111100010000111001100100101001011110011001011121111112121222212121211222122211121122221211122121211222111122222211211111111111111111111", "positions_angstrom": [[1.7, 1.674, 11.195], [8.292, 0.877, 9.281], [3.696, 4.404, 11.025], [2.651, 1.291, 7.266], [2.301, 5.359, 13.111], [6.37, 0.927, 12.396], [2.813, 8.149, 12.289], [8.625, 1.405, 6.156], [6.66, 9.508, 16.211], [2.862, 2.906, 7.196], [1.826, 6.92, 8.549], [10.411, 3.842, 6.107], [3.718, 8.312, 13.583], [6.499, 3.457, 7.43], [7.624, 4.631, 7.474], [4.256, 3.054, 6.275], [7.015, 5.874, 6.65], [8.949, 10.359, 5.734], [8.967, 6.455, 14.603], [7.37, 8.236, 5.608], [7.23, 2.128, 11.653], [3.783, 0.12, 7.304], [2.51, 4.235, 9.956], [3.461, 9.398, 6.272], [8.177, 5.139, 15.151], [7.291, 8.768, 8.814], [8.755, 1.414, 7.8], [7.35, 4.497, 13.907], [6.426, 4.732, 12.634], [8.094, 6.071, 10.258], [9.482, 1.368, 14.345], [0.302, 3.922, 15.307], [2.096, 7.242, 5.403], [6.136, 8.044, 7.924], [7.091, 1.838, 5.67], [0.06, 3.723, 13.658], [9.135, 4.276, 7.02], [0.604, 6.722, 5.89], [6.324, 7.329, 6.461], [3.176, 3.6, 8.655], [0.561, 1.484, 12.28], [9.349, 10.586, 10.137], [8.65, 2.612, 12.211], [7.843, 4.937, 9.038], [9.776, 2.42, 5.525], [7.532, 7.718, 10.05], [1.623, 8.391, 9.326], [1.421, 3.504, 6.69], [3.222, 7.095, 7.726], [9.547, 6.357, 10.816], [3.409, 7.758, 6.248], [8.639, 8.682, 7.855], [3.58, 5.468, 12.251], [4.869, 7.239, 5.739], [3.337, 9.333, 11.233], [10.0, 7.893, 5.626], [8.78, 8.806, 6.207], [1.659, 0.444, 10.106], [7.026, 10.352, 9.062], [7.059, 5.724, 11.496], [9.93, 2.258, 13.164], [5.048, 5.482, 13.015], [1.862, 5.686, 9.592], [5.224, 0.85, 7.079], [3.758, 9.966, 8.765], [4.308, 2.87, 14.248], [1.109, 2.683, 15.896], [0.204, 5.249, 5.27], [0.657, 6.54, 7.508], [2.612, 9.666, 9.844], [5.748, 2.313, 6.558], [7.462, 2.047, 10.065], [5.604, 4.304, 18.041], [5.303, 2.374, 19.794], [6.974, 2.42, 23.464], [-0.049, 0.773, 17.701], [6.563, 6.054, 18.2], [3.942, 4.058, 19.247], [3.818, 7.614, 19.2], [3.181, 1.587, 11.898], [2.686, 0.768, 17.318], [1.724, 5.924, 23.458], [9.336, 7.666, 19.293], [9.416, 2.423, 23.407], [6.565, 7.879, 14.272], [6.976, 5.918, 23.459], [1.718, 9.424, 23.461], [9.37, 7.675, 21.45], [8.121, 7.672, 23.036], [2.765, 7.608, 17.218], [5.534, 9.42, 21.936], [0.605, 4.23, 18.033], [8.122, 0.669, 23.039], [0.139, 6.063, 19.84], [6.647, 4.166, 21.647], [5.334, 7.71, 17.829], [9.204, 4.056, 15.787], [2.868, 0.671, 23.037], [4.12, 0.67, 21.452], [6.649, 0.667, 21.651], [1.337, 2.292, 17.885], [4.121, 7.669, 21.45], [2.868, 7.673, 23.034], [2.87, 4.172, 23.038], [9.37, 0.514, 19.36], [5.254, 9.448, 19.809], [3.379, 3.301, 17.332], [0.285, 5.925, 21.931], [6.596, 9.484, 18.27], [5.25, 6.024, 19.823], [5.534, 5.919, 21.936], [6.648, 7.671, 21.649], [4.12, 4.17, 21.454], [9.372, 0.671, 21.451], [8.076, 9.318, 19.639], [9.417, 5.924, 23.404], [1.406, 6.107, 17.457], [6.123, 2.237, 16.176], [2.682, 2.35, 19.536], [1.398, 7.675, 21.642], [1.399, 0.674, 21.645], [2.772, 9.346, 19.314], [5.533, 2.417, 21.937], [6.491, 2.439, 18.115], [0.282, 9.424, 21.931], [7.72, 0.757, 18.16], [3.767, 0.569, 19.35], [9.412, 9.424, 23.406], [0.285, 2.423, 21.933], [1.723, 2.424, 23.462], [6.106, 3.297, 11.963], [7.873, 7.817, 17.669], [8.166, 5.894, 19.344], [5.11, 0.646, 17.814], [4.159, 9.42, 23.404], [8.121, 4.168, 23.034], [4.165, 2.42, 23.41], [4.167, 5.924, 23.41], [6.97, 9.42, 23.469], [1.399, 4.173, 21.647], [2.825, 5.756, 19.002], [9.606, 4.294, 19.39], [9.371, 4.169, 21.448], [4.146, 1.848, 16.189], [1.458, 3.122, 10.488], [4.594, 1.484, 13.158], [0.995, 5.369, 15.604], [7.898, 7.987, 15.608], [3.63, 6.928, 11.476], [8.248, 0.732, 15.862], [10.137, 8.658, 10.761], [7.172, 5.773, 16.242], [4.583, 8.525, 15.587], [1.289, 9.412, 17.555], [0.275, 6.089, 13.095], [0.065, 9.4, 19.727], [4.253, 0.352, 14.569], [8.184, 3.327, 18.47], [5.702, 7.805, 12.322], [0.025, 7.477, 17.639], [1.22, 8.066, 12.288], [9.186, 9.142, 15.297], [-0.067, 2.36, 19.784]]}, "run_times": ["melt and quench of 2 cells with the learned potential PET-MAD, 64 runs (163 atoms): 3,437 to 7,328 s each on 4 vCPUs (AMD EPYC).", "r²SCAN relaxation, 128 runs (163 atoms): 124 to 927 s each on 16 vCPUs (AMD EPYC, Intel Xeon).", "HSE06 single point, 4 runs (163 atoms): 582 to 1,084 s each on 16 vCPUs (AMD EPYC, Intel Xeon)."]}